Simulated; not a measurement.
{"formula": "Cu3S2Cl2", "space_group": "P2/m", "property": "relaxed structure and formation energy", "method": {"name": "r²SCAN", "program": "dft", "known_error": "On compounds other than oxides and halides in our tests, it missed measured formation enthalpies by 0.06 eV per atom and volumes by 1.6% on average. Its competing phases and elements may have used any of our builds. Put on one zero, their energies agreed within 0.13 meV per atom in nine of ten, but about one magnetic run in fifty ended in another state."}, "notes": ["A learned potential took the relaxation's first steps, and DFT finished it. No distortion of lower symmetry was looked for, except any that an order of spins or orbitals brings, so the crystal may be unstable against one.", "The hull is built from a list of measured and predicted phases of these elements, in the same method. Most of those were relaxed by a learned potential and then loosely by DFT, which in a few left the potential's cell as it was.", "In our tests the cohesive energies of 22 transition metals missed by 0.4 eV per atom on average, and a compound carries its elements' errors in proportion.", "The states at the Fermi level are averaged over about 0.1 eV.", "A label such as Cu1 counts that element's sites, in the structure's order.", "The formation energy is relative to fcc Cu, orthorhombic S₈ and Cl₂ molecules.", "Our list of phases has no other structure of this formula, so none was compared.", "r²SCAN binds monovalent Cu in halides too weakly against divalent Cu and the metal, by 0.3 to 0.5 eV for each Cu atom in our tests against measurement. So it makes the real CuCl, CuBr and CuI unstable, and halides with less Cu too stable."], "caution": "Some of these results are doubtful; see the notes after them.", "values": {"formation_energy_eV_per_atom": -0.462, "energy_above_hull_meV_per_atom": 29, "cohesive_energy_eV_per_atom": 3.35, "band_gap_eV": 0.0, "states_at_fermi_level_per_eV_per_atom": 0.34, "unenhanced_sommerfeld_coefficient_mJ_per_K2_per_mol_of_atoms": 0.8, "density_g_per_cm3": 4.26, "volume_Å3_per_atom": 18.15, "magnetic_order": "antiferromagnetic", "kind_of_order_is_decided_in_this_method": false, "net_moment_μB_per_formula_unit": 0.0, "dimensions_of_bonding": 3, "is_polar": false, "nearest_neighbours_Å": {"S–S": 2.1, "Cu–S": 2.22, "Cu–Cl": 2.29}, "neighbours": {"Cu1": "2 S at 2.31 Å (180° apart) and 4 Cl at 2.64 Å [CuS₂Cl₄ octahedron]", "Cu2": "2 S at 2.22 Å and 2 Cl at 2.29 and 2.48 Å [CuS₂Cl₂, with angles of 97, 102, 113 and 119°]", "S": "1 S at 2.10 Å and 3 Cu (2 at 2.22 and 1 at 2.31 Å)", "Cl": "4 Cu (1 at 2.29, 1 at 2.48 and 2 at 2.64 Å)"}, "shortest_distances_of_other_pairs_Å": {"Cu–Cu": 3.17}, "lowest_mixture_of_other_formulas": [{"formula": "CuS", "space_group": "R-3m", "share_of_atoms": 0.571, "formation_energy_eV_per_atom": -0.293, "structure_is_from": "our own calculations"}, {"formula": "CuCl2", "space_group": "C2/m", "share_of_atoms": 0.429, "formation_energy_eV_per_atom": -0.755, "structure_is_from": "the Materials Project"}], "energy_above_that_mixture_meV_per_atom": 29}, "structure": {"cell": {"a": 5.724, "b": 3.704, "c": 6.303, "beta": 108.08}, "sites": [["Cu", "1a", 0, 0, 0], ["Cu", "2n", 0.3603, 0.5, 0.6812], ["S", "2m", 0.3347, 0, 0.868], ["Cl", "2n", 0.2011, 0.5, 0.2993]], "relaxed_in": "r²SCAN", "before_relaxation": {"source": "a calculated one from the Alexandria database", "space_group": "P2/m", "cell": {"a": 5.748, "b": 3.728, "c": 6.387, "beta": 107.74}, "sites": [["Cu", "1a", 0, 0, 0], ["Cu", "2n", 0.3611, 0.5, 0.6823], ["S", "2m", 0.3348, 0, 0.8704], ["Cl", "2n", 0.2017, 0.5, 0.304]]}}, "notes_on_the_results": {"notes": ["Through its 2 S and 4 Cl, Cu1 shares edges with 2 Cu, and corners with 12 Cu (Cu–S/Cl–Cu 104 to 134°). Through its 2 S and 2 Cl, Cu2 shares an edge with 1 Cu, and corners with 8 Cu (Cu–S/Cl–Cu 104 to 134°).", "The CuS in the mixture lies 8 meV per atom below a measured form, which is in space group P6_3/mmc (COD 9009723).", "The relaxed crystal is itself among the listed phases, one from Alexandria.", "The magnetic order is undecided, since the lowest states are too close to rank with confidence. Only some starts reach its moments, and DFT often gives such a metal moments that the real one lacks, so this one's may not be real."]}, "run_times": {"relaxation_and_ground_state": ["The learned potential PET-MAD, first guess at the structure, which DFT may not use (7 atoms): 11 s on 4 vCPUs (AMD EPYC).", "r²SCAN single point, 7 runs (7 atoms): from 14 s (72 k-points, spin-polarised) to 63 s (336 k-points, spin-polarised, light settings) on 4 vCPUs (Intel Xeon), summing to 4.0 min.", "r²SCAN single point, 11 runs (spin-polarised): from 11 s (7 atoms, 384 k-points, light settings) to 46 s (14 atoms, 336 k-points) on 16 vCPUs (Intel Xeon), summing to 3.9 min.", "r²SCAN relaxation (7 atoms, 288 k-points, spin-polarised, 7 steps): 26 s on 16 vCPUs (Intel Xeon).", "r²SCAN single point with band energies (14 atoms, 336 k-points, bands at 292 k-points, spin-polarised): 1.7 min on 16 vCPUs (Intel Xeon).", "Together these used 1.9 vCPU-hours."]}}